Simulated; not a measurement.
{"formula": "Ca4Al6WO16", "space_group": "I-4", "property": "barrier to an ion's migration", "of": {"ion": "Ca", "charge": 2, "mechanism": "interstitial", "path": "the easiest"}, "method": {"name": "a search for hops in the learned potential PET-MAD, which gave no path to be calculated in r²SCAN", "program": "UPET 0.3.1 and ASE 3.30", "known_error": "For insulators' own interstitials we have compared only four barriers with measurements, and plain r²SCAN was 0.2 to 0.4 eV too low for F in three fluorites, and 0.06 for Ag in AgBr."}, "notes": ["Within one search, any second potential only recalculates the energies, with no atom moved, and its figures aren't given here.", "The values leave out spin–orbit coupling.", "The remaining notes are on the crystal's structure and ground state.", "In a wide-gap oxide of Ti, V, Nb, Ta, Mo or W, the gap in r²SCAN is typically 0 to 15% below the measured edge of absorption, by our tests."], "structure": {"cell": {"a": 9.249, "c": 9.456}, "sites": [["Ca", "8g", 0.2137, 0.2494, 0.0164], ["Al", "2a", 0, 0, 0], ["Al", "2b", 0, 0, 0.5], ["Al", "8g", 0.0158, 0.2476, 0.7437], ["W", "2c", 0, 0.5, 0.25], ["O", "8g", 0.0153, 0.8434, 0.9024], ["O", "8g", 0.0209, 0.3448, 0.1412], ["O", "8g", 0.0688, 0.1496, 0.5942], ["O", "8g", 0.1484, 0.667, 0.7081]], "relaxed_in": "r²SCAN", "starting_structure": "a calculated one from the Alexandria database"}, "values": {"barrier_eV": null}, "ground_state": {"method": "r²SCAN", "program": "dft", "energy_above_hull_meV_per_atom": 35, "magnetic_order": "none"}, "notes_on_the_results": {"notes": ["No barrier is given, since in the learned potential PET-MAD the atoms round the interstitial rearrange too far for it to be followed from site to site, which can be a sign that the crystal itself is unstable. That rests on structures that the potential relaxed and DFT didn't."]}, "run_times": {"this_property": ["The learned potential PET-MAD, relaxations and nudged elastic bands for an interstitial's hops, unfinished (55 atoms): 2.5 min on 16 vCPUs (AMD EPYC)."]}}